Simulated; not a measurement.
{"formula": "Nb3P2", "space_group": "Pnma", "property": "optical response and colour of a metal", "method": {"name": "r²SCAN", "program": "dft", "known_error": "In our tests on 21 metals, its reflectance near 633 nm missed the measured one by 4 percentage points in the median, but by 19 to 28 in copper, TiN and AuAl₂, and in an earlier test by 38 in VN."}, "notes": ["The spectrum is that of independent particles, without local fields or spin–orbit coupling. The free electrons' damping isn't calculated, but taken as 0.1 eV. The transitions between bands are smeared by 0.1 eV, and their lifetimes, which would smooth peaks and dips, are left out.", "A reflectance is a flat surface's at normal incidence, and the colour is that of its mirror reflection in daylight. They and ε are means over polarisations. The film is free-standing and has that mean ε, and the sunlight is AM1.5G. The sphere is far smaller than the wavelength, and a value for a range is a mean over photon energy.", "The lowest plasmon is taken as the first energy at which ε₁ rises through zero with an ε₂ under 2, or under 5 if that zero is sharp. The strongest peak of energy loss can lie far higher. Over 8 eV ε₁ often grazes zero, so the plasmon can be many eV wide, and another zero could have counted. Its energy hasn't been tested against measurement."], "values": {"unscreened_plasma_energy_of_free_electrons_eV": 3.06, "least_unscreened_plasma_energy_over_polarisations_eV": 3.0, "polarisation_of_plasmon_and_onset": "none, as they are those of the mean ε", "lowest_plasmon_eV": 20.89, "interband_onset_eV": null, "reflectance_percent": {"450 nm": 50, "550 nm": 53, "633 nm": 54, "650 nm": 54}, "permittivity_at_633_nm": {"ε1": 2.7, "ε2": 23}, "interband_ε2": {"0.5 eV": 78, "0.75 eV": 59, "1 eV": 42, "1.25 eV": 36, "1.5 eV": 28, "2 eV": 23, "3 eV": 17, "5 eV": 11}, "colour_CIELAB": {"L*": 78, "a*": 1, "b*": 2, "C*": 2}, "sunlight_absorbed_by_an_opaque_piece_percent": 42, "daylight_through_a_10_nm_film_percent": 21, "width_of_hyperbolic_range_eV": 0.0, "absorption_of_a_small_sphere_in_water_um2_per_um3": {"400 to 700 nm": 13, "700 to 1350 nm": 4.7}, "mean_interband_ε2_from_800_to_2500_nm": 46}, "structure": {"cell": {"a": 9.777, "b": 3.435, "c": 9.482}, "sites": [["Nb", "4c", 0.0524, 0.25, 0.1235], ["Nb", "4c", 0.2087, 0.25, 0.7943], ["Nb", "4c", 0.3815, 0.25, 0.0716], ["P", "4c", 0.3006, 0.25, 0.4951], ["P", "4c", 0.4608, 0.25, 0.8223]], "relaxed_in": "r²SCAN", "starting_structure": "a calculated one from the Alexandria database"}, "ground_state": {"method": "r²SCAN", "program": "dft", "energy_above_hull_meV_per_atom": 33, "magnetic_order": "none"}, "notes_on_the_results": {"notes": ["The free electrons' plasma energy is 3.06 eV (3.0 along a, 3.1 along b and 3.0 along c). The mean ε₁ first rises through zero at 1.70 eV, but with an ε₂ of 23 that is too damped to count as a plasmon. The lowest zero that is sharp, or has little loss, is the plasmon at 20.89 eV.", "The mean ε₂ of the transitions between bands is already over 1 at 0.3 eV, the lowest energy that is looked at, so no onset is given. A clear window, in which it stays under 1 just above the plasmon, is looked for only where the plasmon lies under 5 eV.", "At 633 nm, by axis, ε is 4.4 + 22i along a, 4.2 + 24i along b and −0.52 + 23i along c. Depending on the polarisation, it reflects 52% along a, 54% along b and 56% along c, a contrast of 4 points.", "The absorption of a small sphere of it in water has no strong, clear peak between 0.5 and 5 eV, but rises to 43 μm² per μm³ by 5 eV. The sphere's plasmon needs ε₁ near −3.5 and a small ε₂.", "From 4.54 eV to 5.67 eV, ε₁ is negative for one polarisation and positive for another, and that is the widest of several such stretches. But to count as hyperbolic it has to be larger in size than ε₂ in both, and no such range is 0.05 eV wide. Within that stretch it comes nearest at 5.04 eV, where ε is 0.30 + 11i along a, −0.96 + 11i along b and 1.4 + 11i along c."]}, "run_times": {"this_property": ["r²SCAN single point with independent-particle optics (20 atoms, 216 k-points, 108-point k-mesh for the optics, 256 bands, k·p interpolation between the k-points): 75 s on 16 vCPUs (AMD EPYC)."]}}